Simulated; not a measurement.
{"formula": "CuSbF6", "space_group": "R-3", "property": "relaxed structure and formation energy", "method": {"name": "r²SCAN", "program": "dft", "known_error": "On oxides and halides in our tests, it missed measured formation enthalpies by 0.07 eV per atom and volumes by 1% on average. Its competing phases and elements may have used any of our builds. Put on one zero, their energies agreed within 0.13 meV per atom in nine of ten, but about one magnetic run in fifty ended in another state."}, "notes": ["The values with spin–orbit coupling rest on a further run, with no atom moved. All the others leave it out.", "The hull is built from a list of measured and predicted phases of these elements, in the same method. Most of those were relaxed by a learned potential and then loosely by DFT, which in a few left the potential's cell as it was.", "In our tests the cohesive energies of 22 transition metals missed by 0.4 eV per atom on average, and a compound carries its elements' errors in proportion.", "The formation energy is relative to fcc Cu, rhombohedral Sb and F₂ molecules.", "r²SCAN puts Cu's and Ag's filled d levels too high, so such a compound's gap is typically 1 to 2 eV too narrow, and can close."], "caution": "Some of these results are doubtful; see the notes after them.", "structure": {"cell": {"a": 5.397, "c": 14.142}, "sites": [["Cu", "3a", 0, 0, 0], ["Sb", "3b", 0, 0, 0.5], ["F", "18f", -0.0759, 0.2722, 0.9127]], "relaxed_in": "r²SCAN", "before_relaxation": {"source": "a calculated one from the Open Quantum Materials Database", "space_group": "R-3", "cell": {"a": 4.829, "c": 13.909}, "sites": [["Cu", "3a", 0, 0, 0], ["Sb", "3b", 0, 0, 0.5], ["F", "18f", 0.0032, 0.3477, 0.915]]}}, "values": {"formation_energy_eV_per_atom": -2.18, "energy_above_hull_meV_per_atom": 58, "cohesive_energy_eV_per_atom": 3.64, "band_gap_eV": 0.0, "states_at_fermi_level_per_eV_per_atom": 0.17, "unenhanced_sommerfeld_coefficient_mJ_per_K2_per_mol_of_atoms": 0.4, "density_g_per_cm3": 4.18, "volume_Å3_per_atom": 14.86, "magnetic_order": "none", "formation_energy_with_spin_orbit_eV_per_atom": -2.174, "band_gap_with_spin_orbit_eV": 0.0, "states_at_fermi_level_with_spin_orbit_per_eV_per_atom": 0.19, "dimensions_of_bonding": 3, "is_polar": false, "nearest_neighbours_Å": {"Sb–F": 1.94, "Cu–F": 2.11}, "neighbours": {"Cu": "6 F at 2.11 Å [CuF₆ octahedron]", "Sb": "6 F at 1.94 Å [SbF₆ octahedron]", "F": "1 Sb at 1.94 Å and 1 Cu at 2.11 Å (Sb–F–Cu 150°)"}, "shortest_distances_of_other_pairs_Å": {"Cu–Sb": 3.91}, "lowest_mixture_of_other_formulas": [{"formula": "Sb2F7", "space_group": "P2_1/m", "share_of_atoms": 0.375, "formation_energy_eV_per_atom": -2.489, "structure_is_from": "the Materials Project"}, {"formula": "CuSbF7", "space_group": "Imma", "share_of_atoms": 0.375, "formation_energy_eV_per_atom": -2.259, "structure_is_by_analogy": true}, {"formula": "CuF2", "space_group": "P2_1/c", "share_of_atoms": 0.25, "formation_energy_eV_per_atom": -1.833, "structure_is_from": "the Materials Project"}], "energy_above_that_mixture_meV_per_atom": 58}, "notes_on_the_results": {"notes": ["DFT reaches this structure both by itself and after a learned potential has taken the relaxation's first steps. No distortion of lower symmetry was looked for, except any that an order of spins or orbitals brings, so the crystal may be unstable against one.", "The states at the Fermi level are averaged over about 0.1 eV. Its bands overlap so little that this average may be what gives it most of them, so they and the Sommerfeld coefficient are only rough.", "The crystal's relaxation moved far from the starting structure.", "Through its 6 F, Cu shares corners with 6 Sb. Through its 6 F, Sb shares corners with 6 Cu.", "Another structure of this formula, one from OQMD in space group Fm-3m, lies 3 meV per atom above the crystal, which counts as a tie, and its volume is about 10% larger.", "No lower state came from starting with parallel spins.", "Any gap is under 0.05 eV, as the valence and conduction bands touch or nearly do.", "With spin–orbit coupling it has no gap, as the valence and conduction bands overlap by at least 0.02 eV. Without it there is none, as they overlap by at least 0.02 eV. The two overlaps come from different k-points, so a change in them needn't all be the coupling's."]}, "run_times": {"relaxation_and_ground_state": ["The learned potential PET-MAD, first guess at the structure, which DFT may not use (8 atoms): 12 s on 4 vCPUs (Intel Xeon).", "r²SCAN single point, 6 runs (8 atoms): from 6 s (100 k-points, spin-polarised) to 20 s (9×9×9 k-mesh) on 4 vCPUs (Intel Xeon), summing to 58 s.", "r²SCAN relaxation, 6 runs (8 atoms): from 6 s (5×5×5 k-mesh, spin-polarised, 2 steps) to 21 s (196 k-points, spin-polarised, 12 steps) on 16 vCPUs (Intel Xeon), summing to 78 s.", "r²SCAN single point with band energies, 2 runs (8 atoms, 432 k-points): 10 s (bands at 294 k-points) and 17 s (bands at 1,171 k-points) on 16 vCPUs (Intel Xeon).", "r²SCAN single point with band energies (8 atoms, 432 k-points, bands at 47 k-points): 14 s on 4 vCPUs (Intel Xeon).", "r²SCAN single point with density of states (8 atoms, 196 k-points, 1,568-point k-mesh for the density of states): 9 s on 16 vCPUs (Intel Xeon).", "r²SCAN+SOC single point with density of states (8 atoms, 196 k-points, 1,568-point k-mesh for the density of states): 67 s on 16 vCPUs (Intel Xeon).", "r²SCAN+SOC single point with band energies (8 atoms, 196 k-points, bands at 11 k-points): 6 s on 16 vCPUs (Intel Xeon).", "Together these used 55 vCPU-minutes."]}}